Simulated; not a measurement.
{"formula": "Rh3In2Sn", "space_group": "P-3m1", "property": "plasma frequency and Fermi velocity", "method": {"name": "r²SCAN", "program": "The DFT code and BoltzTraP2 26.3.1", "known_error": "In our tests on 28 metals, its plasma frequencies missed the measured ones by 13% in the median and were mostly too high, most of all in the magnets Fe and FeSn, at 1.7 and 2.6 times the measured."}, "notes": ["BoltzTraP2 interpolated the bands from 231 irreducible k-points. The sums over the Fermi surface are at 300 K, without spin–orbit coupling. The plasma frequency is Drude's, unscreened. All electrons are taken to have one mean free path λ, which isn't calculated. Correlations that make electrons heavier are left out.", "These are the figures of the magnetic order that is given, and can change much with that order."], "caution": "The crystal's structure or ground state is in some doubt; see the notes after the results.", "values": {"plasma_frequency_eV": 5.28, "rms_fermi_velocity_1e5_m_per_s": 5.18, "resistivity_times_mean_free_path_1e-16_ohm_m2": 11.1, "lowest_plasma_frequency_eV": 5.27, "highest_plasma_frequency_eV": 5.28, "resistivity_times_mean_free_path_along_best_axis_1e-16_ohm_m2": 11.0, "resistivity_times_mean_free_path_along_worst_axis_1e-16_ohm_m2": 11.3, "spin_polarisation_of_current_percent": 34}, "structure": {"cell": {"a": 4.544, "c": 5.571}, "sites": [["Rh", "1a", 0, 0, 0], ["Rh", "2d", "1/3", "2/3", 0.3443], ["In", "2d", "1/3", "2/3", 0.8418], ["Sn", "1b", 0, 0, 0.5]], "relaxed_in": "r²SCAN", "starting_structure": "a calculated one from the Alexandria database"}, "ground_state": {"method": "r²SCAN", "program": "dft", "energy_above_hull_meV_per_atom": 58, "magnetic_order": "ferromagnetic", "kind_of_order_is_decided_in_this_method": false}, "notes_on_the_results": {"notes": ["The plasma frequency is 5.28 eV in the ab plane and 5.27 along c, with a root mean square of 5.28.", "The resistivity times λ is 11.0 × 10⁻¹⁶ Ω m² in the ab plane and 11.3 along c, with a harmonic mean of 11.1.", "The mean plasma frequency is 4.32 eV for the majority spin and 3.04 eV for the minority spin, which add in squares. In these sums the two spins have 0.29 and 0.37 states per eV and atom, with root-mean-square velocities of 6.43 and 3.97 × 10⁵ m/s. With one relaxation time, the current's spin polarisation is 34%, in favour of the majority spin.", "The remaining notes are on the crystal's structure and ground state.", "The magnetic order is undecided, since the lowest states are too close to rank with confidence. DFT often gives a metal weak moments that the real one lacks, so this one's may not be real."]}, "run_times": {"this_property": ["r²SCAN single point with band energies, 3 runs (6 atoms, 972 k-points, spin-polarised): from 11 s (bands at 102 k-points) to 14 s (bands at 231 k-points) on 16 vCPUs (AMD EPYC), summing to 37 s.", "BoltzTraP2, band interpolation and Boltzmann transport, 2 runs (6 atoms): 20 s (10 bands, 231 irreducible k-points) and 21 s (9 bands, 102 irreducible k-points) on 4 vCPUs (Intel Xeon).", "Together these used 13 vCPU-minutes."]}}